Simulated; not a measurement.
{"formula": "Ba4BiScTi4O15", "space_group": "Cmmm", "property": "orbital make-up of the electronic states", "method": {"name": "r²SCAN, with Löwdin's projections of the states", "program": "our DFT code", "known_error": "In our tests on 61 crystals, our DFT code and VASP agreed within 0.05 eV on a centre and 1 point on a share nine times in ten, but another choice of orbitals often changes a share by 10 to 60% of itself, and typically moves a centre by 0.1 eV, or by 0.3 for an early metal's d and 0.7 for a metal's p."}, "notes": ["Our DFT code projects the states on free atoms' orbitals, made orthogonal by Löwdin's method, and our own script averages over energy, so counts and shares are approximate.", "A shell's centre is the mean energy of the middle 80% of its filled states, over all its element's atoms, and its marks are the means around their 10% and 90% points. Its count includes its share of the bonds, so a formally empty shell has one too.", "What a shell has below the lowest energy that is counted, as in the 2s bands of N, O and F, is left out, so its count can be short.", "Energies are from the valence-band top, and states are counted down to −12 eV, or −17 for Ba 5p and Bi 6s. A shell may have gaps between its marks, so its centre is a mean and needn't be a level. Weight in a distant band can pull a mark far out, and the centre too.", "The shares of the highest filled and the lowest empty state are means over any states that are degenerate with them. Those within 0.3 eV can differ, since a flatter band nearby can outweigh that state.", "The rest of the states lies in shells that aren't named, such as most elements' outer s, or in no orbital, as between the atoms. Most metals' empty p shells aren't projected on, so their neighbours' counts and shares take in part of that weight.", "The empty d shell of Ba is projected on for the shares, and not for the counts.", "The d shells of Ba and Sc are wide enough to take in part of the neighbours' states, so their weight in the filled states can be too high.", "These states are calculated without spin–orbit coupling, which would split Ba 5p and Bi 6p.", "The remaining notes are on the crystal's structure and ground state.", "With spin–orbit coupling a gap in r²SCAN is usually too narrow, so it needn't be nearer the real one than the gap without."], "structure": {"cell": {"a": 5.685, "b": 28.191, "c": 4.002}, "sites": [["Ba", "4i", 0, 0.2001, 0], ["Ba", "4i", 0, 0.3998, 0], ["Bi", "2a", 0, 0, 0], ["Sc", "2c", 0.5, 0, 0.5], ["Ti", "4j", 0, 0.0996, 0.5], ["Ti", "4j", 0, 0.3, 0.5], ["O", "2b", 0.5, 0, 0], ["O", "4f", 0.25, 0.25, 0.5], ["O", "4i", 0, 0.0979, 0], ["O", "4i", 0, 0.2999, 0], ["O", "8q", 0.2292, 0.0499, 0.5], ["O", "8q", 0.2476, 0.35, 0.5]], "relaxed_in": "r²SCAN", "starting_structure": "a calculated one from the Alexandria database"}, "values": {"filled_shells": {"Ba 5p": {"electrons_per_atom": 5.9, "centre_eV": -10.12, "lower_mark_eV": -10.5, "upper_mark_eV": -8.2}, "Bi 6s": {"electrons_per_atom": 1.9, "centre_eV": -9.53, "lower_mark_eV": -10.3, "upper_mark_eV": -4.2}, "Bi 6p": {"electrons_per_atom": 1.3, "centre_eV": -3.45, "lower_mark_eV": -4.2, "upper_mark_eV": -1.3}, "Sc 3d": {"electrons_per_atom": 1.3, "centre_eV": -2.67, "lower_mark_eV": -5.1, "upper_mark_eV": -1.2}, "Ti 3d": {"electrons_per_atom": 2.0, "centre_eV": -3.0, "lower_mark_eV": -4.1, "upper_mark_eV": -1.6}, "O 2p": {"electrons_per_atom": 5.1, "centre_eV": -1.98, "lower_mark_eV": -3.8, "upper_mark_eV": -0.5}}, "shares_within_0.3_eV_of_the_valence_band_top_percent": {"O 2p": 97, "Ba 5d": 1, "the rest": 1}, "shares_within_0.3_eV_of_the_conduction_band_bottom_percent": {"Ti 3d": 87, "O 2p": 5, "Bi 6p": 4, "Ba 5d": 2, "Sc 3d": 1, "the rest": 1}, "shares_of_the_highest_filled_state_percent": {"O 2p": 99, "the rest": 1}, "shares_of_the_lowest_empty_state_percent": {"Ti 3d": 91, "Ba 5d": 5, "O 2p": 3, "Sc 3d": 1}}, "ground_state": {"method": "r²SCAN", "program": "our DFT code", "energy_above_hull_meV_per_atom": 55, "magnetic_order": "none"}, "notes_on_the_results": {"notes": ["The highest energy at which Ba 5p holds most of the states is −9.72 eV, with no empty range between that and the next filled states.", "The remaining notes are on the crystal's structure and ground state.", "Without spin–orbit coupling, a wide gap in r²SCAN of an oxide of Bi is typically within about 10% of the measured edge of absorption."]}, "run_times": {"this_property": ["Our DFT code, r²SCAN single point with density of states, 2 runs (25 atoms, 150 k-points, 1,400-point k-mesh for the density of states): 75 to 77 s each on 16 vCPUs (AMD EPYC).", "Of these, the runs added for the analysis of the shells (methods run: r²SCAN) used 20 vCPU-minutes.", "Of these, the runs added for the analysis of the band edges (methods run: r²SCAN) used 21 vCPU-minutes.", "A calculation may also rest on runs that weren't added for it."]}}